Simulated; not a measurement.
{"material": "amorphous SiO₂/largely crystalline HfO₂ with an oxide layer of 50% La and 50% Zr", "family": "dipole layers between amorphous silica and largely crystalline hafnia", "design": {"dopant": "Zr", "codopant": "La", "share": 50}, "added_cations_1e14_per_cm2": {"La": 3.63, "Zr": 3.63}, "method": "Learned potentials made this structure. NEP89 quenched the two films, and PET-MAD relaxed them, and then, with every mass set to 25 u, melted the middle of the stack at 5000 K, held it at 3200 K for 4.5 ps, cooled it to 1400 K in 9 ps and then to 100 K, and relaxed it. r²SCAN at 500 eV (PAW, Γ point, dipole correction) then relaxed it for up to 12 steps, towards 0.12 eV/Å. Atoms tagged 0 stayed where the potentials put them, and those tagged 2 moved as one body. The undoped stacks' and crystalline oxides' values were calculated beforehand in the DFT code, with the same PAW files. A threshold shift is the vacuum step of a blank, which is the same stack with a layer of HfO₂, less this stack's.", "check_against_measurements": "This method missed its check: for six elements, differences between mean shifts were 0.32 V off, where 0.25 was allowed and predicting no change gives 0.44. That supports a large change's direction, and not its size. The other quantities are unchecked. No measured shift was compared for Zr.", "limits": "There is no silicon channel, gate metal or fixed charge, and the layer was put at the interface by hand. The potentials have no explicit long-range electrostatics. PET-MAD's energies favour large dipoles more than r²SCAN's do, so it probably exaggerates differences between layers. The slab's free faces can set its gap. The melt's height is fixed by an assumed volume for each oxide, which the added thickness mostly repeats.", "note": "This is one small glass. Its step scatters from glass to glass by 0.6 to 1.2 V, depending on the layer, so only the mean of many is a prediction. A state's shares are as the DFT code divides it among the atoms, and another division would give other shares.", "zero_of_the_shifts": "The blank only adds HfO₂ to HfO₂, which should shift nothing, yet its vacuum step lies 0.26 ± 0.05 V from that of the stack with no layer, for an unknown cause. So the zero of these shifts is unsure by about that much, and those from the blank were mostly more negative than the measured ones.", "threshold_shift_of_all_cells_V": {"mean": -0.437, "standard_error": 0.067, "cells": 128, "mean_from_the_stack_with_no_layer": -0.173}, "r2SCAN": {"vacuum_step_hafnia_less_silica_eV": -2.018, "slab_gap_eV": 3.696, "highest_filled_state_shares": {"O": 0.93, "Si": 0.01, "Hf": 0.01, "La": 0.02, "Zr": 0.03}, "lowest_empty_state_shares": {"O": 0.4, "Si": 0.0, "Hf": 0.6, "La": 0.0, "Zr": 0.0}, "threshold_shift_V": 0.991, "largest_force_left_eV_per_angstrom": 0.629, "dopants": {"La": {"effective_coordination_number": 4.96, "oxygen_bond_angstrom": 2.407, "share_of_its_oxygens_on_Si": 0.53, "share_of_its_oxygens_on_Hf": 0.37}, "Zr": {"effective_coordination_number": 5.17, "oxygen_bond_angstrom": 2.063, "share_of_its_oxygens_on_Si": 0.32, "share_of_its_oxygens_on_Hf": 0.53}}, "Si_O_Si_bridges": 42, "oxygens_on_one_Si": 12, "O_O_bonds": 0}, "structure_from_the_learned_potentials": {"cell_angstrom": [10.5, 10.5, 29.0], "elements": "O Si O Si O O O O O O Si O Si O O O O Si O Si O O O Si O O Si O O O O Si Si Si O O Si O Si O O O O O O O Si Si Si O Si O Si Si O Si O O O O Si O Si Si O O O O O O Si O O Hf O O O O O O O Hf O O Hf O O Hf Hf Hf Hf O O O O O Hf O O O O O Hf O Hf Hf Hf O Hf O Hf Hf O O O Hf O Hf Hf O O O O Hf O O O O O O Hf O O Hf O O Hf O O Hf Hf O O O O La O Zr O O O La O O Zr O La O O O Zr Zr La O O O", "tags": "1000110001011011010110111001100111110001110011100010011110000100000001001121121222111222111222112121122121211221121121122122122221122211211222111111111111111111111111", "positions_angstrom": [[0.8, 3.059, 10.246], [8.499, 0.38, 6.241], [6.005, 5.307, 7.833], [9.253, 5.872, 6.776], [6.504, 1.904, 11.805], [4.504, 4.122, 9.707], [2.183, 1.842, 8.021], [8.112, 10.235, 7.684], [0.698, 2.908, 6.101], [6.544, 9.08, 9.4], [9.8, 2.844, 6.948], [9.468, 4.923, 9.875], [0.928, 1.763, 9.199], [5.594, 0.103, 7.214], [3.82, 2.434, 12.272], [8.707, 9.772, 10.727], [1.512, 9.627, 7.69], [7.514, 8.639, 10.636], [10.091, 1.973, 8.285], [9.382, 6.513, 9.593], [4.745, 6.918, 11.177], [7.318, 10.379, 5.229], [6.644, 1.129, 9.373], [10.201, 4.963, 13.304], [0.308, 8.901, 12.028], [7.854, 5.862, 5.943], [1.434, 7.113, 5.926], [9.821, 0.508, 12.797], [2.908, 8.321, 9.602], [1.994, 0.681, 5.661], [9.397, 4.352, 7.314], [0.836, 7.425, 11.595], [10.132, 10.282, 11.381], [2.04, 4.025, 14.945], [8.829, 2.251, 10.63], [6.75, 8.502, 12.059], [5.011, 2.874, 6.026], [5.503, 6.865, 5.725], [4.252, 7.87, 5.733], [8.182, 7.178, 10.431], [2.403, 7.38, 11.896], [0.622, 0.482, 10.229], [9.069, 6.907, 8.039], [4.816, 9.271, 5.017], [0.301, 7.14, 10.093], [0.85, 3.953, 13.824], [6.376, 7.533, 13.324], [2.5, 8.381, 8.082], [2.096, 2.129, 6.417], [8.59, 2.023, 6.218], [3.672, 8.082, 11.037], [5.71, 4.23, 5.445], [5.738, 3.947, 8.709], [9.802, 3.573, 10.69], [6.346, 5.908, 13.283], [7.212, 2.205, 10.391], [6.759, 3.324, 14.49], [1.685, 7.072, 7.546], [0.053, 6.23, 5.808], [9.991, 10.393, 5.935], [1.025, 9.971, 6.16], [5.208, 5.132, 16.308], [6.66, 10.376, 8.396], [6.28, 5.552, 6.232], [3.852, 8.416, 7.2], [5.303, 1.534, 5.144], [3.381, 3.003, 5.992], [5.571, 2.79, 7.57], [1.128, 8.597, 5.332], [3.19, 4.971, 14.293], [5.718, 0.02, 5.591], [2.946, 6.941, 5.241], [4.568, 10.224, 16.364], [8.21, 9.265, 17.847], [6.486, 9.369, 22.163], [9.945, 5.436, 18.364], [1.318, 5.693, 20.389], [6.484, 4.122, 22.164], [8.114, 10.129, 15.907], [8.237, 3.796, 23.975], [8.236, 9.048, 23.976], [4.734, 5.236, 22.458], [6.269, 8.504, 17.345], [0.984, 2.552, 19.631], [10.014, 1.265, 19.878], [9.985, 9.37, 22.159], [1.243, 1.354, 23.922], [8.235, 10.485, 22.449], [2.841, 0.67, 15.794], [2.766, 1.755, 19.832], [6.236, 9.407, 15.4], [9.988, 1.396, 21.968], [4.737, 1.354, 23.922], [2.982, 4.123, 22.165], [7.548, 7.98, 14.423], [3.135, 0.166, 13.99], [4.736, 10.484, 22.45], [6.306, 3.213, 18.741], [1.233, 3.794, 23.983], [8.27, 7.979, 19.51], [0.161, 6.328, 12.575], [6.485, 6.646, 21.973], [2.985, 7.9, 23.554], [0.98, 7.96, 19.344], [2.984, 2.647, 23.55], [4.804, 4.635, 18.308], [9.986, 2.65, 23.55], [6.081, 0.342, 13.992], [1.364, 9.638, 18.284], [1.231, 9.047, 23.977], [1.235, 5.235, 22.457], [10.067, 6.666, 19.901], [4.757, 0.521, 20.141], [2.988, 1.4, 21.962], [8.211, 0.251, 20.419], [2.94, 6.913, 19.708], [4.731, 3.794, 23.978], [6.502, 7.026, 19.942], [4.759, 9.71, 18.397], [9.988, 4.119, 22.163], [8.228, 1.357, 23.92], [2.493, 2.586, 15.507], [1.241, 6.607, 23.926], [1.234, 10.486, 22.449], [3.072, 8.459, 18.089], [2.99, 6.65, 21.97], [2.984, 9.374, 22.168], [9.985, 6.646, 21.972], [8.237, 6.606, 23.928], [6.568, 5.79, 18.44], [6.682, 1.506, 19.811], [6.483, 1.397, 21.964], [4.736, 9.044, 23.976], [6.486, 7.898, 23.554], [9.91, 10.399, 18.331], [8.246, 5.492, 20.379], [9.986, 7.902, 23.552], [4.692, 5.594, 20.25], [6.642, 0.224, 18.334], [6.483, 2.649, 23.548], [8.237, 5.236, 22.455], [4.735, 6.603, 23.932], [2.897, 0.539, 18.168], [1.362, 4.858, 16.191], [1.298, 0.053, 20.252], [4.418, 4.642, 11.896], [9.463, 3.977, 12.245], [6.876, 5.045, 15.162], [3.211, 5.89, 18.064], [8.298, 4.664, 16.635], [6.994, 3.652, 9.702], [7.947, 1.674, 13.604], [5.09, 8.038, 14.261], [1.247, 10.04, 16.25], [8.082, 4.373, 18.608], [4.869, 8.185, 19.826], [3.233, 6.755, 15.777], [0.896, 7.281, 15.381], [3.707, 3.139, 18.933], [9.212, 5.423, 14.497], [4.501, 0.698, 12.614], [10.133, 5.942, 16.362], [9.994, 8.967, 14.747], [4.069, 9.582, 11.5], [9.309, 7.836, 16.877], [8.576, 2.588, 19.448]]}, "structure_after_r2SCAN": {"cell_angstrom": [10.5, 10.5, 29.0], "elements": "O Si O Si O O O O O O Si O Si O O O O Si O Si O O O Si O O Si O O O O Si Si Si O O Si O Si O O O O O O O Si Si Si O Si O Si Si O Si O O O O Si O Si Si O O O O O O Si O O Hf O O O O O O O Hf O O Hf O O Hf Hf Hf Hf O O O O O Hf O O O O O Hf O Hf Hf Hf O Hf O Hf Hf O O O Hf O Hf Hf O O O O Hf O O O O O O Hf O O Hf O O Hf O O Hf Hf O O O O La O Zr O O O La O O Zr O La O O O Zr Zr La O O O", "tags": "1000110001011011010110111001100111110001110011100010011110000100000001001121121222111222111222112121122121211221121121122122122221122211211222111111111111111111111111", "positions_angstrom": [[0.898, 3.108, 10.176], [8.499, 0.38, 6.241], [6.005, 5.307, 7.833], [9.253, 5.872, 6.776], [6.654, 2.082, 11.756], [4.558, 4.137, 9.75], [2.183, 1.842, 8.021], [8.112, 10.235, 7.684], [0.698, 2.908, 6.101], [6.588, 9.116, 9.435], [9.8, 2.844, 6.948], [9.634, 5.095, 9.948], [0.955, 1.79, 9.166], [5.594, 0.103, 7.214], [4.152, 2.759, 12.511], [8.755, 10.024, 10.685], [1.512, 9.627, 7.69], [7.639, 8.812, 10.643], [10.091, 1.973, 8.285], [9.518, 6.675, 9.594], [4.746, 7.207, 11.203], [7.318, 10.379, 5.229], [6.755, 1.162, 9.359], [10.649, 5.144, 13.221], [0.146, 8.952, 12.071], [7.854, 5.862, 5.943], [1.434, 7.113, 5.926], [10.15, 0.779, 12.684], [2.985, 8.476, 9.572], [1.994, 0.681, 5.661], [9.397, 4.352, 7.314], [1.006, 7.66, 11.536], [10.21, 10.391, 11.336], [2.46, 4.56, 14.909], [8.932, 2.448, 10.663], [6.949, 8.79, 12.105], [5.011, 2.874, 6.026], [5.503, 6.865, 5.725], [4.252, 7.87, 5.733], [8.349, 7.368, 10.472], [2.477, 8.128, 11.96], [0.722, 0.496, 10.178], [9.069, 6.907, 8.039], [4.816, 9.271, 5.017], [0.424, 7.405, 10.022], [1.218, 4.153, 13.934], [6.56, 7.871, 13.385], [2.5, 8.381, 8.082], [2.096, 2.129, 6.417], [8.59, 2.023, 6.218], [3.783, 8.455, 11.003], [5.71, 4.23, 5.445], [5.738, 3.947, 8.709], [9.976, 3.714, 10.703], [6.494, 6.264, 13.224], [7.336, 2.293, 10.319], [7.581, 3.85, 14.611], [1.685, 7.072, 7.546], [0.053, 6.23, 5.808], [9.991, 10.393, 5.935], [1.025, 9.971, 6.16], [5.869, 5.874, 16.178], [6.66, 10.376, 8.396], [6.28, 5.552, 6.232], [3.852, 8.416, 7.2], [5.303, 1.534, 5.144], [3.381, 3.003, 5.992], [5.571, 2.79, 7.57], [1.128, 8.597, 5.332], [3.548, 5.445, 14.09], [5.718, 0.02, 5.591], [2.946, 6.941, 5.241], [5.324, 10.918, 16.327], [9.042, 10.27, 17.637], [7.319, 10.534, 22.051], [10.679, 6.529, 18.154], [2.136, 6.744, 20.266], [7.316, 5.287, 22.052], [8.675, 10.802, 15.551], [9.069, 4.961, 23.863], [9.069, 10.212, 23.864], [5.567, 6.401, 22.346], [7.102, 9.424, 17.447], [1.796, 3.619, 19.473], [10.804, 2.37, 19.744], [10.817, 10.535, 22.047], [2.075, 2.519, 23.81], [9.067, 11.65, 22.337], [3.635, 1.38, 15.752], [3.575, 2.838, 19.706], [6.848, 9.854, 15.381], [10.821, 2.56, 21.856], [5.569, 2.519, 23.81], [3.815, 5.288, 22.053], [7.721, 8.046, 14.603], [3.436, 0.539, 14.03], [5.569, 11.649, 22.338], [7.094, 4.292, 18.671], [2.066, 4.959, 23.87], [9.156, 9.051, 19.318], [0.842, 6.216, 12.237], [7.318, 7.811, 21.861], [3.817, 9.065, 23.442], [1.719, 9.031, 19.322], [3.817, 3.812, 23.438], [5.587, 5.704, 18.202], [10.818, 3.814, 23.438], [6.418, 0.666, 13.922], [2.164, 10.689, 18.354], [2.063, 10.212, 23.864], [2.068, 6.399, 22.345], [10.879, 7.682, 19.763], [5.597, 1.633, 20.049], [3.82, 2.565, 21.85], [9.035, 1.367, 20.324], [3.771, 7.952, 19.634], [5.564, 4.959, 23.866], [7.362, 8.145, 19.773], [5.594, 10.746, 18.398], [10.821, 5.284, 22.051], [9.061, 2.522, 23.808], [3.107, 3.261, 15.587], [2.074, 7.771, 23.814], [2.066, 11.651, 22.337], [3.873, 9.552, 18.291], [3.822, 7.815, 21.858], [3.816, 10.539, 22.056], [10.817, 7.811, 21.86], [9.07, 7.771, 23.816], [7.331, 6.854, 18.316], [7.502, 2.572, 19.673], [7.316, 2.561, 21.852], [5.569, 10.208, 23.864], [7.319, 9.063, 23.442], [10.68, 11.463, 18.208], [9.047, 6.599, 20.258], [10.818, 9.067, 23.44], [5.49, 6.72, 20.143], [7.489, 1.276, 18.194], [7.316, 3.814, 23.436], [9.07, 6.401, 22.343], [5.568, 7.768, 23.82], [3.742, 1.577, 18.075], [1.82, 5.593, 16.021], [2.088, 1.168, 20.186], [4.738, 4.932, 11.879], [9.818, 4.069, 12.304], [7.532, 5.684, 15.02], [3.998, 6.964, 17.92], [8.925, 5.715, 16.539], [7.083, 3.708, 9.594], [8.261, 2.035, 13.529], [5.342, 8.585, 14.252], [2.042, 10.858, 16.327], [8.848, 5.451, 18.511], [5.766, 9.316, 19.849], [3.756, 7.286, 15.495], [1.501, 8.005, 14.979], [4.506, 4.247, 18.895], [9.756, 5.975, 14.273], [4.819, 0.984, 12.559], [10.674, 6.864, 16.101], [11.141, 10.021, 14.624], [4.304, 9.955, 11.329], [10.128, 8.852, 16.626], [9.383, 3.672, 19.299]]}, "run_times": ["melt and quench of 2 cells with the learned potential PET-MAD, 64 runs (166 atoms): 2,901 to 5,282 s each on 4 vCPUs (AMD EPYC, Intel Xeon).", "r²SCAN relaxation, 128 runs (166 atoms): 140 to 1,942 s each on 16 vCPUs (AMD EPYC, Intel Xeon).", "HSE06 single point, 4 runs (166 atoms): 425 to 568 s each on 16 vCPUs (AMD EPYC)."]}